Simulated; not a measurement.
{"series": "Loss of Cl from MMeCl3 as a radical, in the gas", "what_changes": "the central atom, M", "about": "These values are gathered from the members' own records, and the series may have further members that aren't given here. A pair of members is compared in the methods that have both. The methods disagree on it if two put it in opposite orders, each by more than any stated margin, and it's otherwise too close to tell if one is within that margin. Signs are counted likewise. A percentage is null where the mean size is within the margin. Agreement between methods doesn't show that they're right.", "quantities": [{"quantity": "the reaction's enthalpy at 298 K, in kJ/mol", "methods_and_checks": [{"for": ["TiMeCl3", "ZrMeCl3", "HfMeCl3"], "about": "Single points, in Gaussian bases, on PBE0-D3(BJ) structures, with shared vibrational and spin–orbit terms. CCSD(T) is in a triple-zeta basis, with MP2's correction to quadruple zeta. A member may never have been made. The check that follows covers only the members that are marked as within it. On 30 measured transition metals' bond enthalpies (nearly all to F, Cl or methyl, and none of them to Zr or Hf), ωB97M-V is off by a mean of 18 kJ/mol (4.8%), and passes the marks that were set beforehand."}, {"for": ["SiMeCl3", "GeMeCl3", "SnMeCl3"], "about": "Single points, in Gaussian bases, on PBE0-D3(BJ) structures, with shared vibrational and spin–orbit terms. CCSD(T) is in a triple-zeta basis, with MP2's correction to quadruple zeta. A member may never have been made. The check that follows covers only the members that are marked as within it. On 36 measured main-group bond enthalpies (nearly all to H, halogens or alkyls, and none of them to Ga or In), ωB97M-V is off by a mean of 10 kJ/mol (3.1%), and passes the marks that were set beforehand."}], "members": [{"member": "TiMeCl3", "note": "It's within the check.", "ωB97M-V": 393.4, "PBE0-D3(BJ)": 405.6, "r²SCAN-D4": 437.3, "ωB97M(2)": 413.4, "CCSD(T)": 413.5}, {"member": "ZrMeCl3", "ωB97M-V": 496.8, "PBE0-D3(BJ)": 494.4, "r²SCAN-D4": 501.6, "ωB97M(2)": 495.9, "CCSD(T)": 493.6}, {"member": "HfMeCl3", "ωB97M-V": 523.1, "PBE0-D3(BJ)": 517.6, "r²SCAN-D4": 523.5, "ωB97M(2)": 522.5, "CCSD(T)": 521.6}, {"member": "SiMeCl3", "note": "It's within the check.", "ωB97M-V": 475.6, "PBE0-D3(BJ)": 456.6, "r²SCAN-D4": 455.7, "ωB97M(2)": 470.9, "CCSD(T)": 464.1}, {"member": "GeMeCl3", "note": "It's within the check.", "ωB97M-V": 391.0, "PBE0-D3(BJ)": 387.0, "r²SCAN-D4": 384.4, "ωB97M(2)": 396.9, "CCSD(T)": 392.6}, {"member": "SnMeCl3", "note": "It's within the check.", "ωB97M-V": 370.7, "PBE0-D3(BJ)": 364.1, "r²SCAN-D4": 362.0, "ωB97M(2)": 373.0, "CCSD(T)": 366.8}], "agreement": {"margin": 4.0, "all methods": {"on_each_member's_sign": {"agree": 6, "disagree": 0}, "on_each_pair's_order": {"agree": 14, "disagree": 0, "too_close_to_tell": 1}}, "PBE0-D3(BJ) against ωB97M-V": {"on_each_member's_sign": {"agree": 6, "disagree": 0}, "on_each_pair's_order": {"agree": 14, "disagree": 0, "too_close_to_tell": 1}, "mean_difference": -4.22, "mean_absolute_difference_as_percent_of_the_mean_size": 1.9, "mean_absolute_difference_in_changes_between_members_as_percent_of_their_mean_size": 14.6}, "r²SCAN-D4 against ωB97M-V": {"on_each_member's_sign": {"agree": 6, "disagree": 0}, "on_each_pair's_order": {"agree": 14, "disagree": 0, "too_close_to_tell": 1}, "mean_difference": 2.32, "mean_absolute_difference_as_percent_of_the_mean_size": 3.2, "mean_absolute_difference_in_changes_between_members_as_percent_of_their_mean_size": 31.6}, "ωB97M(2) against ωB97M-V": {"on_each_member's_sign": {"agree": 6, "disagree": 0}, "on_each_pair's_order": {"agree": 14, "disagree": 0, "too_close_to_tell": 1}, "mean_difference": 3.67, "mean_absolute_difference_as_percent_of_the_mean_size": 1.3, "mean_absolute_difference_in_changes_between_members_as_percent_of_their_mean_size": 12.6}, "CCSD(T) against ωB97M-V": {"on_each_member's_sign": {"agree": 6, "disagree": 0}, "on_each_pair's_order": {"agree": 14, "disagree": 0, "too_close_to_tell": 1}, "mean_difference": 0.267, "mean_absolute_difference_as_percent_of_the_mean_size": 1.6, "mean_absolute_difference_in_changes_between_members_as_percent_of_their_mean_size": 15.2}}}, {"quantity": "the length of the bond that breaks, in Å", "methods_and_checks": ["Relaxed in PBE0-D3(BJ), in the DFT code. On 33 measured gas-phase bond lengths, PBE0-D3(BJ) is off by a mean of 0.009 Å (0.5%), and passes the marks that were set beforehand."], "members": [{"member": "TiMeCl3", "PBE0-D3(BJ)": 2.178}, {"member": "ZrMeCl3", "PBE0-D3(BJ)": 2.329}, {"member": "HfMeCl3", "PBE0-D3(BJ)": 2.314}, {"member": "SiMeCl3", "PBE0-D3(BJ)": 2.04}, {"member": "GeMeCl3", "PBE0-D3(BJ)": 2.133}, {"member": "SnMeCl3", "PBE0-D3(BJ)": 2.311}]}]}